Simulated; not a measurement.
{"formula": "V2Ga3Al4", "space_group": "C2/m", "property": "electric field gradients and quadrupole couplings", "method": {"name": "r²SCAN", "program": "dft", "known_error": "In our tests on 74 crystals, 83 quadrupole couplings of various elements lay typically 10% from the measured ones, and within 25% four times in five, though small ones can be far off."}, "notes": ["The gradients are for atoms at rest. Vzz is the tensor's principal value of largest size. A coupling is the size of eQVzz/h, for the isotope's tabulated quadrupole moment Q (Stone, IAEA, INDC(NDS)-0833, 2021). A site's number counts its element's sites in the structure's order."], "caution": "Some of these results are doubtful; see the notes after them.", "values": {"sites": {"V": {"Vzz_1e21_V_per_m2": -4.01, "asymmetry": 0.15, "isotope": "51V", "quadrupole_coupling_size_MHz": 5.04, "highest_NQR_line_MHz": 1.08}, "Ga1": {"Vzz_1e21_V_per_m2": 11.2, "asymmetry": 0.07, "isotope": "69Ga", "quadrupole_coupling_size_MHz": 46.4, "highest_NQR_line_MHz": 23.2}, "Ga2": {"Vzz_1e21_V_per_m2": 7.48, "asymmetry": 0.74, "isotope": "69Ga", "quadrupole_coupling_size_MHz": 30.9, "highest_NQR_line_MHz": 16.8}, "Al1": {"Vzz_1e21_V_per_m2": 1.61, "asymmetry": 0.56, "Vzz_axis": "at 45° to its shortest bond (to Al)", "isotope": "27Al", "quadrupole_coupling_size_MHz": 5.7, "highest_NQR_line_MHz": 1.62}, "Al2": {"Vzz_1e21_V_per_m2": -0.67, "asymmetry": 0.93, "Vzz_axis": "along its bonds to Ga and V", "isotope": "27Al", "quadrupole_coupling_size_MHz": 2.36, "highest_NQR_line_MHz": 0.632}}}, "structure": {"cell": {"a": 9.113, "b": 3.671, "c": 8.473, "beta": 111.37}, "sites": [["V", "4i", 0.3466, 0, 0.7842], ["Ga", "2a", 0, 0, 0], ["Ga", "4i", 0.3219, 0, 0.4448], ["Al", "4i", 0.0093, 0, 0.6731], ["Al", "4i", 0.3262, 0, 0.1116]], "relaxed_in": "r²SCAN", "starting_structure": "a calculated one from the Alexandria database"}, "ground_state": {"method": "r²SCAN", "program": "dft", "energy_above_hull_meV_per_atom": 89, "magnetic_order": "none"}, "notes_on_the_results": {"notes": ["By Löwdin's projections, Al1's p orbital along the axis of Vzz holds 0.63 electrons, and the two across it 0.73 each on average; Al2's p orbital along the axis of Vzz holds 0.78 electrons, and the two across it 0.73 each on average. These counts move charge from anions to cations, so they compare only between sites with like neighbours, and to about 0.03 electron. In our tests an imbalance of under 0.2 electron followed the gradient poorly.", "At V, Ga1 and Ga2, a coarser mesh of k-points may change the gradient by up to a quarter, or by 0.04 × 10²¹ V/m² where it is small.", "Where the asymmetry is near 1, Vzz's sign and axis say little."]}, "run_times": {"this_property": ["r²SCAN single point with electric field gradients, 2 runs (9 atoms): 12 s (1,512 k-points) and 22 s (3,388 k-points) on 16 vCPUs (AMD EPYC).", "r²SCAN single point (9 atoms, 675 k-points): 13 s on 16 vCPUs (AMD EPYC).", "Together these used 13 vCPU-minutes."]}}